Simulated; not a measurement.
{"formula": "YBiV2O8", "space_group": "I-4m2", "property": "lattice thermal conductivity", "of": {"temperature_K": 600}, "method": {"name": "the phonons' Boltzmann equation with three-phonon, four-phonon and isotope scattering, and wave-like tunnelling between branches, on forces from r²SCAN", "program": "The DFT code, phono3py 4.13 and FourPhonon 1.3, with our own scripts for the force constants", "known_error": "In our test of r²SCAN near 300 K on 7 crystals with such strongly damped phonons, it was typically a factor of 1.4 from the measured value, and mostly too low."}, "notes": ["The crystal is taken as perfectly ordered, and any mixing of its elements on one kind of site, as in a solid solution, would usually lower the conductivity, and greatly if their masses differ widely.", "The conductivity is a mean over directions, for the perfect lattice as it is at 0 K, whether or not that survives to this temperature.", "The force constants were fitted to the forces in 118 randomly displaced supercells, with Born charges found by perturbation theory with r²SCAN.", "The strongest bonds set the cubic forces' share, which says little of a loosely held atom.", "The carriers' medians are weighted by the heat that each mode carries, and that of the free path needn't be the product of the other two. These medians follow whichever modes still carry the heat, so more scattering can raise them.", "Branches are counted from the lowest at each wavevector.", "The phonons' mesh has 686 wavevectors, and a listed mode's share of the heat is that of all its equivalent wavevectors together. The modes nearest Γ also stand for the longer waves that the mesh misses, so their shares, and those of the lowest frequencies, depend on the mesh. The four-phonon rates are sampled at random, so the lifetime and share of a mode that is scattered mostly that way can be far off.", "Tunnelling between branches is in the conductivity, and is left out of the shares of the heat and of the medians.", "An element's sites are numbered in the order in which the structure lists them.", "Wavevectors q are in the reciprocal axes of the conventional cell.", "The vibrations are calculated without spin–orbit coupling, which can shift them with such heavy atoms."], "caution": "Some of these results are doubtful; see the notes after them.", "structure": {"cell": {"a": 7.219, "c": 6.362}, "sites": [["Y", "2a", 0, 0, 0], ["Bi", "2c", 0, 0.5, 0.25], ["V", "2b", 0, 0, 0.5], ["V", "2d", 0, 0.5, 0.75], ["O", "8i", 0.1795, 0, 0.6749], ["O", "8i", 0.3148, 0, 0.0816]], "relaxed_in": "r²SCAN", "starting_structure": "a calculated one from the Materials Project"}, "values": {"conductivity_W_per_m_K": 1.9, "conductivity_by_axis_W_per_m_K": {"a": 1.7, "b": 1.7, "c": 2.4}, "isotopically_pure_conductivity_W_per_m_K": 1.9, "conductivity_in_100_nm_grains_W_per_m_K": 1.7, "conductivity_by_axis_within_one_100_nm_grain_W_per_m_K": {"a": 1.5, "b": 1.5, "c": 2.1}, "frequency_below_which_heat_is_carried_in_100_nm_grains_cm-1": {"50%": 63, "90%": 337}, "percent_of_heat_by_the_lowest_three_branches_in_100_nm_grains": 61, "lattice_thermal_diffusivity_mm2_per_s": 0.71, "isochoric_heat_capacity_MJ_per_m3_K": 2.74, "heat_carriers": {"median_free_path_nm": 8.5, "median_speed_km_per_s": 2.5, "median_lifetime_ps": 2.6, "percent_of_heat_capacity_that_carries_half_the_heat": 0.91}, "frequency_below_which_heat_is_carried_cm-1": {"50%": 55, "90%": 312}, "percent_of_heat_by_frequency_cm-1": {"0 to 50": 43, "50 to 100": 26, "100 to 150": 11, "150 to 200": 5, "200 to 250": 2, "250 to 300": 2, "300 to 350": 3, "350 to 400": 1, "400 to 450": 0, "450 to 500": 1, "over 500": 5}, "percent_of_heat_by_branch": {"1": 31, "2": 21, "3": 14, "4": 3, "5": 3, "6": 3, "7 to 36": 24}, "modes_that_carry_the_most_heat": [{"branch": 1, "at": "q = (1/7, 0, 0)", "equivalent_wavevectors": 4, "frequency_cm-1": 10, "speed_km_per_s": 1.5, "lifetime_ps": 100, "percent_of_heat": 4.3}, {"branch": 2, "at": "q = (1/7, 0, 0)", "equivalent_wavevectors": 4, "frequency_cm-1": 19, "speed_km_per_s": 2.8, "lifetime_ps": 28, "percent_of_heat": 4.2}, {"branch": 1, "at": "q = (1/7, 0, 1/7)", "equivalent_wavevectors": 8, "frequency_cm-1": 23, "speed_km_per_s": 2.5, "lifetime_ps": 17, "percent_of_heat": 3.9}, {"branch": 3, "at": "q = (1/7, 0, 0)", "equivalent_wavevectors": 4, "frequency_cm-1": 42, "speed_km_per_s": 5.9, "lifetime_ps": 5.4, "percent_of_heat": 3.5}, {"branch": 3, "at": "q = (1/7, 0, 1/7)", "equivalent_wavevectors": 8, "frequency_cm-1": 63, "speed_km_per_s": 5.9, "lifetime_ps": 2.5, "percent_of_heat": 3.0}, {"branch": 1, "at": "q = (2/7, 1/7, 1/7)", "equivalent_wavevectors": 16, "frequency_cm-1": 44, "speed_km_per_s": 3.3, "lifetime_ps": 4.3, "percent_of_heat": 2.4}, {"branch": 2, "at": "q = (1/7, 0, 1/7)", "equivalent_wavevectors": 8, "frequency_cm-1": 38, "speed_km_per_s": 3.6, "lifetime_ps": 5.2, "percent_of_heat": 2.3}, {"branch": 3, "at": "q = (0, 0, 1/7)", "equivalent_wavevectors": 2, "frequency_cm-1": 55, "speed_km_per_s": 7.0, "lifetime_ps": 3.9, "percent_of_heat": 2.1}], "heat_capacity_weighted_anharmonic_linewidth_percent_of_frequency": 7.1, "cubic_forces_at_classical_thermal_displacements_percent_of_harmonic": 20, "four_phonon_percent_of_heat_carrying_phonons_scattering": 19, "tunnelling_percent_of_conductivity": 30}, "ground_state": {"method": "r²SCAN", "program": "dft", "energy_above_hull_meV_per_atom": 5, "magnetic_order": "none"}, "notes_on_the_results": {"notes": ["The conductivity would be 19% higher without four-phonon scattering, and unchanged in the relaxation-time approximation.", "Our own correction for the longest sound waves, which phono3py's mesh samples poorly, gives 9% of the conductivity.", "The grains' walls are taken to scatter every phonon. The conductivity in grains includes 0.58 W/(m K) of tunnelling, which was calculated again with the walls' scattering added to the modes' widths. The values by axis within one grain include tunnelling.", "Tunnelling isn't calculated again for the mean values without four-phonon scattering and with one isotope of each element, but is held at 0.58 W/(m K).", "By the fitted force constants, the lowest optical mode at Γ is 79 cm⁻¹, moving the atoms mostly perpendicular to c, with 100% of its kinetic energy on O (62% on O1 and 38% on O2); and the lowest mode of the waves that double the cell, at the zone-boundary point q = (0, 0, 1), is 45 cm⁻¹, moving the atoms mostly perpendicular to c, with 41% of its kinetic energy on Bi, 23% on O (14% on O1), 21% on V (13% on V1) and 16% on Y. A mode can be low because its atoms are heavy, so these shares needn't show which atom is held most loosely.", "At 600 K its phonons are strongly damped. Heat then also shifts their frequencies, which is left out, and can change the value by a third or more.", "A separate calculation of its harmonic spectrum, by frozen waves, found no imaginary mode at its own wavevectors.", "The remaining notes are on the crystal's structure and ground state.", "Without spin–orbit coupling, a wide gap in r²SCAN of an oxide of Bi is typically within about 10% of the measured edge of absorption."]}, "run_times": {"this_property": ["Drawing of randomly displaced supercells: 2 s on 4 vCPUs (AMD EPYC).", "r²SCAN single point, 104 runs: from 9 s (36 atoms, 4 k-points) to 28 s (48 atoms, 2×2×2 k-mesh) on 4 vCPUs (AMD EPYC), summing to 32 min.", "r²SCAN single point, 18 runs (60 atoms): from 10 s to 14 s (both of those: 2×2×2 k-mesh) on 16 vCPUs, summing to 3.6 min.", "r²SCAN DFPT permittivity and Born charges with their ground state (12 atoms, 4×4×4 k-mesh, further k-points of its own for the field's response): 22 s on 4 vCPUs (AMD EPYC).", "phono3py and FourPhonon, phonon Boltzmann transport with three-phonon scattering and randomly sampled four-phonon processes, after a fit of force constants to given forces (12 atoms, 686 three-phonon q-points): 3.2 min on 16 vCPUs (Intel Xeon).", "Together these used 4.0 vCPU-hours."]}}